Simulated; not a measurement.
{"formula": "Ag7Zn2Al3", "space_group": "P2/m", "property": "Bader charges", "method": {"name": "r²SCAN, with Bader's analysis of the density", "program": "our DFT code", "known_error": "In our tests on over 100 crystals, our DFT code's and VASP's mean charges of an element differed by 0.01 e in the median, and by about 0.3 e at most, in perchlorates, where our DFT code's match a calculation with all the electrons."}, "notes": ["Sites are numbered by element in the order of the structure's list, and are given only where an element's atoms differ by 0.05 e or more.", "A Bader charge is not an oxidation state: in a salt it's usually smaller, and in an alloy it also counts how the atoms share the space.", "Our own script averages the atoms' charges, and gives any maximum of the density on a bond between two like atoms of a non-metal or metalloid to those atoms.", "Electrons between the atoms, as in an electride, count as an atom's unless the density has a maximum there."], "values": {"mean_charges_e": {"Ag": -0.38, "Zn": 0.07, "Al": 0.84}, "charges_of_unlike_sites_e": {"Ag1": -0.23, "Ag2": -0.41, "Ag3": -0.34, "Ag4": -0.47}, "mean_basin_volumes_Å3": {"Ag": 18.7, "Zn": 15.0, "Al": 12.8}}, "structure": {"cell": {"a": 5.221, "b": 2.839, "c": 13.503, "beta": 96.02}, "sites": [["Ag", "1a", 0, 0, 0], ["Ag", "2m", 0.2905, 0, 0.835], ["Ag", "2n", 0.2264, 0.5, 0.1791], ["Ag", "2n", 0.2492, 0.5, 0.4915], ["Zn", "2n", 0.078, 0.5, 0.6736], ["Al", "1e", 0.5, 0.5, 0], ["Al", "2m", 0.4569, 0, 0.3416]], "relaxed_in": "r²SCAN", "starting_structure": "a calculated one from the Alexandria database"}, "ground_state": {"method": "r²SCAN", "program": "our DFT code", "energy_above_hull_meV_per_atom": 75, "magnetic_order": "none"}, "run_times": {"this_property": ["Our DFT code, r²SCAN single point with Bader charges (12 atoms, 432 k-points): 16 s on 16 vCPUs (AMD EPYC)."]}}